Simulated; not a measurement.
{"formula": "Cs2CuH5", "space_group": "I4mm", "property": "refractive index and optical absorption", "method": {"name": "r²SCAN by independent particles, moved to HSE06's gap, without excitons, local fields, phonons or spin–orbit coupling", "program": "dft", "known_error": "In our tests on 54 crystals with direct gaps over 1.2 eV, it missed the refractive index measured below the gap by 3% on average, while Abbe numbers were about a quarter too high, and absorption near the edge was often only half the measured."}, "notes": ["The onsets share the error of HSE06's gap. In our tests on 80 compounds of Cu or Ag, HSE06 missed the measured gap by 0.35 eV on average, and was usually too narrow.", "Coordinates of k are in the reciprocal axes of the conventional cell.", "The remaining notes are on the crystal's structure and ground state.", "The gap in r²SCAN is typically 20 to 30% too narrow, by our tests."], "structure": {"cell": {"a": 6.216, "c": 9.012}, "sites": [["Cs", "4b", 0, 0.5, 0], ["Cu", "2a", 0, 0, 0.2221], ["H", "2a", 0, 0, 0.0315], ["H", "8c", 0.1684, 0.1684, 0.2537]], "relaxed_in": "r²SCAN", "starting_structure": "a calculated one from the Alexandria database"}, "values": {"refractive_index_at_long_wavelengths": 1.73, "electronic_permittivity": 3.0, "refractive_index_at_589_nm": 1.82, "refractive_index_at_589_nm_by_polarisation": {"across c": 1.81, "along c": 1.84}, "birefringence_at_long_wavelengths": 0.018, "birefringence_at_589_nm": 0.035, "abbe_number": null, "onset_of_direct_absorption_at_1_per_μm_eV": 2.36, "onset_above_band_gap_eV": 0.03, "onset_of_direct_absorption_at_10_per_μm_eV": 4.23, "direct_absorption_at_589_nm_per_μm": 0, "efficiency_of_an_ideal_solar_cell_0.5_μm_thick_by_direct_absorption_percent": 13.0}, "ground_state": {"method": "r²SCAN", "program": "dft", "energy_above_hull_meV_per_atom": 64, "magnetic_order": "none"}, "notes_on_the_results": {"notes": ["Every transition is moved up by 0.85 eV, which makes the least direct gap 2.33 eV, as in HSE06. That is also its band gap.", "The transition across r²SCAN's least direct gap, at the zone-boundary point k = (0.5, 0.5, 0.5), is weak: its Kane energy 2|p|²/m is 0.15 eV, as a mean over polarisations (0.00 across c and 0.45 along c). The first transition at that point whose mean Kane energy is 1 eV or more lies 1.99 eV higher.", "Some polarisation reaches 1 per μm at 2.33 eV, and at 2.57 eV all of them do, a spread of 0.24 eV. By axis, it is first reached at 2.57 eV across c and 2.33 eV along c.", "Up to 9 eV, the mean ε₂, smoothed by 0.1 eV, has peaks of 0.34 at 2.6 eV, 4.3 at 4.8 eV, 3.2 at 6.2 eV and 2.4 at 7.3 eV.", "The mean index rises by 0.0574 from 656 to 486 nm, for an Abbe number of 14.3, which doesn't count, since the crystal absorbs at or near those wavelengths.", "Sunlight (AM1.5G) offers 8.5 mA/cm² above the band gap of 2.33 eV, of which a film 500 nm thick on a mirror, with no reflection at its front, absorbs 7.0. With only the radiative loss of a perfect absorber with that gap, a film's efficiency would be 13.0%."]}, "run_times": {"this_property": ["HSE06 single point with band energies (8 atoms, 5×5×5 k-mesh, bands at 3 k-points): 32 s on 16 vCPUs (Intel Xeon).", "r²SCAN single point with independent-particle optics (8 atoms, 5×5×5 k-mesh, 55 bands, k·p interpolation between the k-points): 35 s on 4 vCPUs (Intel Xeon).", "r²SCAN single point with independent-particle optics (8 atoms, 5×5×5 k-mesh, 1 k-point for the optics, 13 empty bands): 12 s on 4 vCPUs (Intel Xeon).", "Together these used 12 vCPU-minutes."]}}